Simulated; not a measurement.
{"formula": "Cr2GaC", "space_group": "P6_3/mmc", "property": "pair of antisites", "of": {"defect": "Cr and Ga on each other's sites", "charge": 0}, "method": {"name": "r²SCAN supercell, relaxed in a fixed cell", "program": "dft", "known_error": "It wasn't checked against measurement; in seven tests a larger cell changed it by up to 0.34 eV, and may change it by more where the two atoms aren't neighbours or leave their sites."}, "notes": ["Two nearby atoms of unlike elements, from among Cr and Ga, were exchanged in an antiferromagnetic supercell of 96 atoms that repeats every 10.3 Å, and all atoms were relaxed in the fixed cell.", "The remaining notes are on the crystal's structure and ground state.", "r²SCAN can give a metal moments that are too large, or that the real one lacks, and can choose the wrong order."], "values": {"energy_to_exchange_two_nearby_atoms_eV": 2.32}, "structure": {"cell": {"a": 2.963, "c": 12.474}, "sites": [["Cr", "4f", "1/3", "2/3", 0.5834], ["Ga", "2c", "1/3", "2/3", 0.25], ["C", "2a", 0, 0, 0]], "relaxed_in": "r²SCAN", "starting_structure": "a calculated one from the Materials Project"}, "ground_state": {"method": "r²SCAN", "program": "dft", "energy_above_hull_meV_per_atom": 0, "magnetic_order": "antiferromagnetic"}, "notes_on_the_results": {"notes": ["The pair is Cr–Ga (2.69 Å), whose exchange takes 2.32 eV.", "The mean distance to the atoms that were nearest to each site goes from 2.00 to 2.15 Å with Ga on Cr's site (3 C) and from 2.83 to 2.80 Å with Cr on Ga's site (7 Ga and 5 Cr, which end at 2.60 to 3.00 Å).", "The exchanged atoms' moments: Cr +3.2 μB, against −1.8 on its own site. Each is counted in a sphere whose size follows the atom's shortest bond, so part of a change can come from that. It has a net moment of 5.20 μB.", "A learned potential (PET-OMat) gave DFT its first guess, and found no other low minimum by pushing the atoms around this pair, leaving aside any in which it goes back."]}, "run_times": {"this_property": ["The learned potential PET-OMat, relaxations of a supercell with an antisite pair (96 atoms, 1 defect position): 27 s on 16 vCPUs (Intel Xeon).", "r²SCAN relaxation in a fixed cell, with its SCF unconverged (96 atoms, 3×3×3 k-mesh, spin-polarised): 58 min on 16 vCPUs (AMD EPYC).", "r²SCAN relaxation in a fixed cell (96 atoms, 3×3×3 k-mesh, spin-polarised, 5 steps): 2.8 h on 32 vCPUs (Intel Xeon).", "r²SCAN relaxation in a fixed cell, 2 runs (96 atoms, 3×3×3 k-mesh, spin-polarised): 39 min (5 steps) and 66 min (4 steps) on 16 vCPUs (AMD EPYC).", "r²SCAN single point, 2 runs (spin-polarised): 19 s (8 atoms, 2,160 k-points) and 16 min (96 atoms, 3×3×3 k-mesh) on 16 vCPUs (AMD EPYC).", "r²SCAN single point (8 atoms, 324 k-points, spin-polarised): 34 s on 4 vCPUs (AMD EPYC).", "r²SCAN single point (96 atoms, 180 k-points, spin-polarised): 32 min on 32 vCPUs (AMD EPYC).", "Together these used 155 vCPU-hours.", "Its runs, timed or not, include those on the perfect crystal."]}}